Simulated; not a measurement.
{"formula": "TlGaCr2O8", "space_group": "P-3m1", "property": "Bader charges", "method": {"name": "r²SCAN, with Bader's analysis of the density", "program": "our DFT code", "known_error": "In our tests on over 100 crystals, our DFT code's and VASP's mean charges of an element differed by 0.01 e in the median, and by about 0.3 e at most, in perchlorates, where our DFT code's match a calculation with all the electrons."}, "notes": ["Sites are numbered by element in the order of the structure's list, and are given only where an element's atoms differ by 0.05 e or more.", "A Bader charge is not an oxidation state: in a salt it's usually smaller, and in an alloy it also counts how the atoms share the space.", "Our own script averages the atoms' charges, and gives any maximum of the density on a bond between two like atoms of a non-metal or metalloid to those atoms.", "The values leave out spin–orbit coupling.", "The remaining notes are on the crystal's structure and ground state.", "In a chromate or an alkali metal's vanadate, the gap in r²SCAN can be too wide, as four were by 15 to 23% in our tests."], "values": {"mean_charges_e": {"Tl": 0.93, "Ga": 2.13, "Cr": 2.22, "O": -0.94}, "charges_of_unlike_sites_e": {"O1": -0.79, "O2": -0.99}, "mean_basin_volumes_Å3": {"Tl": 27.2, "Ga": 6.7, "Cr": 7.3, "O": 16.3}}, "structure": {"cell": {"a": 5.404, "c": 7.384}, "sites": [["Tl", "1a", 0, 0, 0], ["Ga", "1b", 0, 0, 0.5], ["Cr", "2d", "1/3", "2/3", 0.2713], ["O", "2d", "1/3", "2/3", 0.0547], ["O", "6i", 0.1658, 0.8342, 0.3411]], "relaxed_in": "r²SCAN", "starting_structure": "a calculated one from the Alexandria database"}, "ground_state": {"method": "r²SCAN", "program": "our DFT code", "energy_above_hull_meV_per_atom": 13, "magnetic_order": "none"}, "notes_on_the_results": {"notes": ["The basins leave out 4% of the cell, where the density is under 0.001 electrons per bohr³.", "The remaining notes are on the crystal's structure and ground state.", "The crystal lies 13 meV per atom above another structure of this formula, one from our own calculations in space group C2/m."]}, "run_times": {"this_property": ["Our DFT code, r²SCAN single point with Bader charges (12 atoms, 240 k-points): 35 s on 4 vCPUs (Intel Xeon)."]}}